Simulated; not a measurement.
{"formula": "K4Na2SbAs", "space_group": "P-6m2", "property": "lattice thermal conductivity", "of": {"temperature_K": 600}, "method": {"name": "the phonons' Boltzmann equation with three-phonon, four-phonon and isotope scattering, and wave-like tunnelling between branches, on forces from r²SCAN+rVV10", "program": "The DFT code, phono3py 4.13 and FourPhonon 1.3, with our own scripts for the force constants", "known_error": "In our tests near 300 K, some in PBEsol, crystals that were too anharmonic for this method or had imaginary modes came out at 0.3 to 4 times the measured value."}, "notes": ["Sb and As are ordered here on sites with like surroundings, over which a real sample may mix them at random. The conductivity is the ordered model's. Scattering by disorder is left out, so the disordered alloy's may be several times lower, above all where it mixes unlike masses.", "An element's sites are numbered in the order in which the structure lists them.", "Wavevectors q are in the reciprocal axes of the conventional cell.", "The values leave out spin–orbit coupling.", "The remaining notes are on the crystal's structure and ground state.", "Without spin–orbit coupling, a narrow gap in r²SCAN+rVV10 of a compound of Sb, Te, Hg or Tl can be too wide as well as too narrow.", "With spin–orbit coupling a gap in r²SCAN+rVV10 is usually too narrow, so it needn't be nearer the real one than the gap without."], "caution": "Some of these results are doubtful; see the notes after them.", "values": {"conductivity_W_per_m_K": null}, "structure": {"cell": {"a": 5.449, "c": 10.658}, "sites": [["K", "2g", 0, 0, 0.3415], ["K", "2h", "1/3", "2/3", 0.1716], ["Na", "1e", "2/3", "1/3", 0], ["Na", "1f", "2/3", "1/3", 0.5], ["Sb", "1a", 0, 0, 0], ["As", "1d", "1/3", "2/3", 0.5]], "relaxed_in": "r²SCAN+rVV10", "starting_structure": "a calculated one from the Open Quantum Materials Database"}, "ground_state": {"method": "r²SCAN+rVV10", "program": "dft", "energy_above_hull_meV_per_atom": 7, "magnetic_order": "none"}, "notes_on_the_results": {"notes": ["The conductivity isn't settled, since in displacements as large as thermal motion's at 600 K the cubic forces are 32.5% of the harmonic ones, and we trust force constants of the lattice at rest only up to 30%. The fitted force constants give no imaginary phonon.", "Its phonons' widths are on average 9.7% of their frequencies, where we trust this perturbation theory only up to 8%. The solution itself came to 0.57 W/(m K), as a mean over directions. That and the figures below may be far off, and count as no values. In our tests, crystals that were too anharmonic mostly came out at 0.4 to 0.9 times their measured conductivities, but CuI at 4 times. The force constants were fitted to the forces in 108 randomly displaced supercells, with Born charges found by perturbation theory with r²SCAN.", "By direction, the solution came to 0.59 W/(m K) in the plane of a and b, and 0.52 along c.", "The heat capacity is 1.20 MJ/(m³ K). In displacements as large as classical thermal motion's, the cubic forces are 33% of the harmonic ones. The strongest bonds set that figure, which says little of a loosely held atom. Over all the modes, most of which carry little heat, the phonons' widths are on average 9.7% of their frequencies. Four-phonon collisions make 17% of the scattering of those that carry the heat.", "Half of the heat is carried by phonons below 36 cm⁻¹, and nine tenths below 92, in a spectrum that reaches 185. Half is carried by free paths of over 5.2 nm, in modes that hold 1.2% of the heat capacity. Half is carried by phonons that are faster than 1.9 km/s, and half by those that live longer than 2.4 ps. These medians follow whichever modes still carry the heat, so more scattering can raise them.", "By frequency, in steps of 20 cm⁻¹ from zero, the shares of the heat are 21, 35, 21, 9, 7 and 4%, with 4% above 120. By branch, counted from the lowest at each wavevector, the first 6 carry 24, 21, 22, 7, 7 and 3%, and the other 18 together 16%.", "These are the 8 modes with the largest shares of the heat on this mesh of 1,183 wavevectors, each with its number of equivalent wavevectors, its frequency, speed and lifetime, and their joint share: branch 3 at q = (1/13, 0, 0), ×6, 21 cm⁻¹, 3.8 km/s, 9.2 ps, 4.9%; branch 3 at q = (1/13, 0, 1/7), ×12, 25 cm⁻¹, 3.5 km/s, 6.5 ps, 4.8%; branch 1 at q = (1/13, 0, 0), ×6, 10 cm⁻¹, 1.9 km/s, 34 ps, 4.6%; branch 1 at q = (1/13, 0, 1/7), ×12, 15 cm⁻¹, 2.1 km/s, 12 ps, 3.3%; branch 2 at q = (1/13, 0, 1/7), ×12, 16 cm⁻¹, 2.3 km/s, 8.5 ps, 2.8%; branch 2 at q = (1/13, 0, 0), ×6, 12 cm⁻¹, 2.2 km/s, 13 ps, 2.5%; branch 1 at q = (0, 0, 1/7), ×2, 9 cm⁻¹, 1.9 km/s, 52 ps, 2.1%; branch 2 at q = (0, 0, 1/7), ×2, 9 cm⁻¹, 1.9 km/s, 52 ps, 2.1%. The modes nearest Γ also stand for the longer waves that the mesh misses, so their shares, and those of the lowest frequencies, depend on the mesh. The four-phonon rates are sampled at random, so the lifetime and share of a mode that is scattered mostly that way can be far off.", "It would be 16% higher without four-phonon scattering, the same with one isotope of each element, and the same by relaxation times, which treat every collision as resisting the flow. Tunnelling between modes gives 32% of it, or 0.18 W/(m K), which is left out of the shares of the heat above. Our own correction for the longest sound waves, which phono3py's mesh samples poorly, gives 8% of the conductivity. In grains of 100 nm, whose walls scatter every phonon, it is 0.52 W/(m K), or 91% as much. That includes 0.18 W/(m K) of tunnelling, which was calculated again with the walls' scattering added to the modes' widths. Of the heat in those grains, tunnelling aside, half is carried below 41 cm⁻¹ and nine tenths below 97, and the lowest three branches carry 63%. With tunnelling, the conductivity within such a grain is 0.54 W/(m K) along a, 0.54 along b and 0.47 along c. Tunnelling isn't calculated again for the mean values without four-phonon scattering and with one isotope of each element, but is held at 0.18 W/(m K).", "By the fitted force constants, the lowest optical mode at Γ is 47 cm⁻¹, moving the atoms mostly perpendicular to c, with 35% of its kinetic energy on Sb, 33% on As, 19% on K (14% on K1) and 13% on Na; and the lowest mode of the waves that double the cell, at A, is 27 cm⁻¹, moving the atoms mostly perpendicular to c, with 59% of its kinetic energy on Sb, 31% on K (26% on K2) and 10% on Na (10% on Na1). Under 40 cm⁻¹ the fit can be off by tens of cm⁻¹, and can hide a weak instability. A mode can be low because its atoms are heavy, so these shares needn't show which atom is held most loosely.", "At 600 K its phonons are strongly damped. Heat then also shifts their frequencies, which is left out, and can change the value by a third or more.", "A separate calculation of its harmonic spectrum, by frozen waves, found no imaginary mode at its own wavevectors."]}, "run_times": {"this_property": ["Drawing of randomly displaced supercells: 1 s on 4 vCPUs (AMD EPYC).", "r²SCAN+rVV10 single point, 100 runs: from 5 s (32 atoms, 6 k-points) to 38 s (40 atoms, 12 k-points) on 16 vCPUs, summing to 24 min.", "r²SCAN+rVV10 single point, 12 runs (24 atoms, 2×2×2 k-mesh): 15 to 34 s each on 4 vCPUs (Intel Xeon), summing to 4.4 min.", "r²SCAN DFPT permittivity and Born charges with their ground state (8 atoms, 196 k-points, 405-point k-mesh for the density and further k-points of its own for the field's response): 1.8 min on 16 vCPUs (Intel Xeon).", "phono3py and FourPhonon, phonon Boltzmann transport with three-phonon scattering and randomly sampled four-phonon processes, after a fit of force constants to given forces (8 atoms, 1,183 three-phonon q-points): 1.9 min on 16 vCPUs (AMD EPYC).", "Together these used 7.6 vCPU-hours."]}}